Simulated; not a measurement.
{"formula": "Ag2AlBSe4", "space_group": "I-4", "property": "doping limits", "method": {"name": "r²SCAN supercells of the charged native defects, at one k-point, corrected for their size, and set against HSE06's band edges", "program": "VASP 6.6.1, with our DFT code for the band edges and the permittivity, and pydefect 0.10.1 for the correction", "known_error": "Where two crystals' limits differed by 0.75 eV or more, the one with the lower value had reached the higher measured carrier density in 26 of 26 p-type pairs, mostly against three oxides, and 36 of 47 n-type ones, and in wide gaps the limits can be too hopeful by 0.7 eV or more."}, "notes": ["A limit is the Fermi level at which the first of these native defects costs nothing, and says nothing of whether a dopant dissolves or is shallow.", "The remaining notes are on the crystal's structure and ground state.", "r²SCAN puts Cu's and Ag's filled d levels too high, so such a compound's gap is typically 0.6 to 1.1 eV too narrow, and can close."], "structure": {"cell": {"a": 5.87, "c": 10.145}, "sites": [["Ag", "2a", 0, 0, 0], ["Ag", "2c", 0, 0.5, 0.25], ["Al", "2b", 0, 0, 0.5], ["B", "2d", 0, 0.5, 0.75], ["Se", "8g", 0.191, 0.2773, 0.635]], "relaxed_in": "r²SCAN", "starting_structure": "a calculated one from the Alexandria database"}, "values": {"host_band_gap_eV": 2.36, "p_type_limit_above_valence_band_eV": -0.28, "n_type_limit_below_conduction_band_eV": 1.37, "growth_for_these_limits": "the only one that competing phases leave"}, "ground_state": {"method": "r²SCAN", "program": "our DFT code", "energy_above_hull_meV_per_atom": 37, "magnetic_order": "none"}, "notes_on_the_results": {"notes": ["The limits are from vacancies of Ag, Al, B and Se; the vacancy of a whole BSe₄ ion; interstitial Ag, Al, B and Se; the antisites Se on Ag, Se on Al, Se on B, Ag on Se, Al on Se, Al on Ag, B on Se and Ag on Al. Net charges are in brackets, with any spin. With its electrons paired, each is taken at its usual charges, or, if it has none, at growing charges of both signs, up to one that is too great for it, and beyond 4 only as far as its ions' full charges lead. Unpaired electrons are tried where one of those states has a level for them. A listed state needn't be the defect's stable one anywhere in the gap, and at a high charge may include carriers that the host traps beside it. No molecular ion was calculated as an interstitial. The supercell has 48 atoms, and its images lie 10.6 Å apart. There, at one mean-value k-point, away from Γ, VASP relaxed 76 defect structures with PBEsol, and then, with r²SCAN, each defect's best at each charge that it held. A relaxation stops, often at its first step in the second functional, once it is predicted to gain under 4 meV more in the first or 8 meV in the second, and that gain is counted. One that runs out of steps may have up to 50 meV left. The size correction (after Kumagai and Oba) uses a static permittivity of 8.7 to 9.8 by axis.", "Aligned by the mean electrostatic potential, HSE06's valence-band top lies 0.41 eV below r²SCAN's, and its conduction-band bottom 0.17 eV above r²SCAN's, whose gap is 1.78 eV with the supercell's settings. The chemical potentials are bounded by the crystal's competing phases, calculated in our DFT code with r²SCAN at 0 K. Any lower form of its own formula is ignored. These energies put the crystal 37 meV per atom above its competing phases of other formulas, so it is taken as level with them, which narrows the chemical potentials' range or fixes them.", "p-type limit: −0.28 eV, counted from the valence-band top into the gap, and so inside the band. Only with the Fermi level there would Al on Ag (2+) cost nothing. By HSE06's edges that is too near the edge to tell whether p-type doping is hindered. This is with chemical potentials, counted from the elements at 0 K, of −0.16 eV for Ag, −2.59 eV for Al, −0.37 eV for B and −0.11 eV for Se, in equilibrium with solid BSe from our own calculations, solid BSe₂ from the Materials Project, solid Ag₉AlSe₆ from the Materials Project and solid AgAlSe₂ from the Materials Project. The limit depends on how stable solid BSe really is, for which only a predicted structure was used.", "In that growth, with the Fermi level at the valence-band top, the formation energies, in the order in which the donors would pin it, are 0.55 eV for Al on Ag (2+), 0.45 eV for interstitial Ag (+), 1.04 eV for the Se vacancy (2+), 2.31 eV for interstitial Al (3+), 2.36 eV for interstitial B (3+), 0.81 eV for Se on Ag (+), 1.05 eV for Se on Al (+), 3.22 eV for Ag on Se (3+), 1.39 eV for Se on B (+), 4.40 eV for Al on Se (3+), 2.94 eV for interstitial B (2+, spin 1/2), 3.15 eV for interstitial Al (2+, spin 1/2), 1.85 eV for Ag on Se (+), 2.28 eV for Al on Ag (+, spin 1/2), 4.84 eV for Al on Se (2+, spin 1/2), 2.55 eV for the Se vacancy (+, spin 1/2), 3.47 eV for B on Se (+) and 4.59 eV for Al on Se (+). Where a defect costs more at a greater charge, by these energies it never takes that charge with the Fermi level in the gap. For the BSe₄ vacancy (5+) there is only a rough estimate from PBEsol, by which it would pin the Fermi level later. Al on Ag (2+) has 4 Se at 2.47 Å, where Ag had 4 Se at 2.62 Å.", "n-type limit: 1.37 eV, counted from the conduction-band bottom into the gap. With the Fermi level there, the Ag vacancy (−) costs nothing. This is in the same growth. The limit depends on how stable solid BSe really is, for which only a predicted structure was used.", "In that growth, with the Fermi level at the conduction-band bottom, the formation energies, in the order in which the acceptors would pin it, are −1.37 eV for the Ag vacancy (−), −1.86 eV for Ag on Al (2−), −0.81 eV for Ag on Al (−, spin 1/2), −2.39 eV for the Al vacancy (3−), −1.52 eV for the Al vacancy (2−, spin 1/2), −2.12 eV for the B vacancy (3−), −1.26 eV for the B vacancy (2−, spin 1/2), 0.96 eV for interstitial Se (2−), 2.42 eV for B on Se (3−), 1.63 eV for the Se vacancy (2−), 2.82 eV for the Se vacancy (3−, spin 1/2), 2.36 eV for B on Se (2−, spin 1/2), 3.30 eV for Ag on Se (2−, spin 1/2), 1.73 eV for the Se vacancy (−, spin 1/2), 1.75 eV for interstitial Se (−, spin 1/2), 5.25 eV for Al on Se (3−), 5.11 eV for Al on Se (2−, spin 1/2), 2.59 eV for B on Se (−), 2.68 eV for Ag on Se (−) and 4.78 eV for Al on Se (−). Where a defect costs more at a greater charge, by these energies it never takes that charge with the Fermi level in the gap. For Ag on Se (3−) and Al on Se (4−) there is only a rough estimate from PBEsol, by which each would pin the Fermi level later. Around the Ag vacancy (−), its 4 nearest Se (at first 2.70 Å away) move about 0.15 Å inwards.", "Se on Ag (3+), Se on Ag (2+), Se on Al (3+), Se on Al (2+), Se on B (3+), Se on B (2+), Ag on Se (2+), Al on Se (5+), Al on Se (4+), B on Se (3+) and B on Se (2+) are left out, since each doesn't hold that charge here, and takes electrons from the valence band or from distant atoms. Whether a defect holds a charge was tested only in PBEsol or r²SCAN, so a state that is left out might be held with the Fermi level between r²SCAN's band edge and HSE06's. The p-type limit lies beyond r²SCAN's own band edge, so such a state could pin the Fermi level sooner. A hole or an electron in a wide orbital that is made of a band's own states is taken to move with that band's edge from r²SCAN to HSE06. The formation energies above include that change, which is 0.82 eV for Ag on Se (3+), 0.41 eV for Al on Se (2+, spin 1/2) and 0.17 eV for the Se vacancy (3−, spin 1/2)."]}, "run_times": {"this_property": ["Our DFT code, r²SCAN single point (8 atoms, 4×4×4 k-mesh): 5 s on 4 vCPUs (AMD EPYC 9R45).", "Our DFT code, HSE06 single point with band energies (8 atoms, 4×4×4 k-mesh, bands at 1 k-point): 47 s on 16 vCPUs (AMD EPYC).", "Our DFT code, r²SCAN single point with band energies (8 atoms, 5×5×5 k-mesh, bands at 4 k-points): 10 s on 4 vCPUs (AMD EPYC).", "Our DFT code, r²SCAN DFPT Γ-point phonons, permittivity and Born charges with their ground state (8 atoms, 5×5×5 k-mesh, further k-points of its own for the field's response): 48 s on 16 vCPUs (AMD EPYC).", "pydefect, finite-size charge corrections, 115 runs: 2 to 3 s each on 4 vCPUs (AMD EPYC), summing to 5.1 min.", "Its runs, timed or not, include those on the perfect crystal, and any on an element, but not those behind its hull of competing phases."]}}